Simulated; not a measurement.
{"formula": "K2SO4", "space_group": "Pnma", "property": "the optical frequencies, with the atoms that move in each", "method": {"name": "lattice dynamics at Γ, starting from the crystal as relaxed in rev-vdW-DF2", "program": "VASP 6.6.1", "run_in": "rev-vdW-DF2", "as_run": ["VASP calculated the vibrations at Γ from displacements in rev-vdW-DF2, for the relaxed crystal."], "in_general": "The harmonic frequencies at the zone centre of the primitive cell are calculated in the ground state's own method and magnetic order, for a metal or an insulator. They leave out the longitudinal shift, anharmonicity and the rest of the zone, so they can't show that a crystal is stable. Against 15 or more crystals' measurements, r²SCAN's and HSE06's highest frequency was typically 2 or 3% off, more if soft. Our DFT code gives the force constants, or VASP the forces on displaced atoms, from which our own scripts take them. The scripts impose the crystal's symmetry and the acoustic sum rule, and find the modes."}, "notes": ["VASP calculated the vibrations at Γ from displacements in rev-vdW-DF2, for the relaxed crystal."], "structure": {"cell": {"a": 7.454, "b": 5.743, "c": 10.046}, "sites": [["K", "4c", 0.0115, 0.25, 0.2012], ["K", "4c", 0.3299, 0.25, 0.9106], ["S", "4c", 0.2674, 0.25, 0.5798], ["O", "4c", 0.2003, 0.25, 0.4388], ["O", "4c", 0.4672, 0.25, 0.5831], ["O", "8d", 0.1972, 0.0371, 0.6487]], "relaxed_in": "rev-vdW-DF2", "starting_structure": "a measured one from the Crystallography Open Database"}, "values": {"lowest_optical_vibration_at_Γ_in_cm⁻¹": 44, "highest_vibration_at_Γ_without_the_longitudinal_shift_in_cm⁻¹": 1116}, "notes_on_the_results": {"notes": ["Optical vibrations at Γ in cm⁻¹, each with the element that has the largest share of its kinetic energy: 44 (66% O), 49 (56% O), 69 (41% O), 70 (55% O), 76 (51% O), 81 (88% O), 86 (81% O), 86 (50% O), 90 (50% K), 96 (40% K), 100 (77% O), 102 (50% O), 103 (72% K), 103 (73% K), 105 (88% O), 109 (53% K), 110 (68% K), 113 (49% K), 114 (95% K), 116 (70% O), 116 (47% K), 122 (54% O), 123 (51% K), 124 (50% K), 126 (63% K), 127 (52% K), 132 (52% O), 134 (83% K), 135 (78% K), 139 (85% O), 141 (60% K), 144 (60% K), 146 (53% O), 146 (47% O), 149 (43% K), 150 (50% K), 155 (45% K), 161 (70% K), 161 (65% K), 162 (74% K), 169 (61% K), 170 (77% K), 177 (56% K), 185 (87% K), 187 (79% K), 420 (100% O), 422 (100% O), 423 (100% O), 424 (100% O), 426 (100% O), 429 (100% O), 430 (100% O), 430 (100% O), 575 (77% O), 577 (78% O), 579 (76% O), 579 (76% O), 580 (79% O), 581 (77% O), 582 (77% O), 583 (78% O), 585 (80% O), 586 (78% O), 590 (79% O), 596 (81% O), 930 (100% O), 931 (100% O), 931 (100% O), 931 (100% O), 1040 (55% O), 1052 (55% O), 1052 (55% O), 1054 (55% O), 1055 (55% O), 1057 (55% O), 1058 (55% O), 1072 (56% O), 1094 (55% O), 1095 (54% O), 1113 (55% O), 1116 (54% O). In a polar crystal these are the transverse frequencies.", "Each element's frequency in cm⁻¹, if one of its atoms moved in every primitive cell, all in step, with the other atoms held, as a root mean square over sites and directions: K 133, S 772 and O 576. The root mean square of all the frequencies at Γ, with the three acoustic ones as zero, is 529 cm⁻¹."]}, "run_times": {"this_calculation": ["VASP, rev-vdW-DF2 forces in one displaced cell for Γ phonons, 26 runs (28 atoms, 24 k-points): 2.8 to 4.9 min each on 16 vCPUs, summing to 1.7 h."]}}